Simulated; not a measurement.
{"formula": "Pr2MoB2O9", "space_group": "P-1", "property": "band gap", "method": {"name": "HSE06, without phonons or spin–orbit coupling", "program": "our DFT code"}, "notes": ["HSE06's band edges were sought on its k-mesh, at points where the ground state's bands lie at or near their edges, and where its own levels pointed to a narrower gap. So a place that symmetry doesn't fix is usually taken from those bands, and is only rough.", "Real 4f levels can lie within the gap, and absorb light below it.", "Coordinates of k are in the reciprocal axes of the conventional cell.", "The remaining notes are on the crystal's structure and ground state.", "Pr is calculated as trivalent, with its 4f electrons held in the core, so their moment and levels are left out. Its PAW file is pslibrary's, regenerated with an added f projector that was set by agreement with VASP.", "Pr's filled 4f level can really lie above the anions' bands, and narrow the gap greatly. Pr₂O₃'s measured optical gap is 3.9 eV (quoted by Boust et al., arXiv:2110.00400), while in our test HSE06 gave 5.3 with Pr's 4f shell frozen."], "values": {"band_gap_eV": 4.74, "gap_type": "indirect", "valence_top_at": "Γ", "conduction_bottom_at": "near k = (0.25, −0.25, 0.25)", "least_direct_gap_eV": 4.8, "least_direct_gap_at": "near k = (0.2, 0.07, 0.13)"}, "structure": {"cell": {"a": 5.311, "b": 7.036, "c": 10.633, "alpha": 74.89, "beta": 76.24, "gamma": 73.38}, "sites": [["Pr", "2i", 0.1304, 0.4204, 0.3145], ["Pr", "2i", 0.3449, 0.2948, 0.9519], ["Mo", "2i", 0.4666, 0.7905, 0.4193], ["B", "2i", 0.0425, 0.9114, 0.1369], ["B", "2i", 0.2386, 0.7483, 0.8443], ["O", "2i", 0.0248, 0.7182, 0.1448], ["O", "2i", 0.0471, 0.6444, 0.8599], ["O", "2i", 0.1904, 0.9569, 0.8151], ["O", "2i", 0.1925, 0.3165, 0.5567], ["O", "2i", 0.2663, 0.9754, 0.0765], ["O", "2i", 0.2677, 0.7093, 0.5697], ["O", "2i", 0.3595, 0.0552, 0.378], ["O", "2i", 0.4211, 0.6729, 0.2993], ["O", "2i", 0.4897, 0.6366, 0.8656]], "relaxed_in": "r²SCAN", "starting_structure": "a measured one from the Crystallography Open Database"}, "ground_state": {"method": "r²SCAN", "program": "our DFT code", "energy_above_hull_meV_per_atom": 0, "band_gap_eV": 3.59, "magnetic_order_without_4f_moments": "none"}, "notes_on_the_results": {"on_the_method": {"known_error": "In our tests on 35 oxides of early transition metals to which it gave over 4 eV, HSE06's gap was always wider than the measured one, mostly an edge of absorption, by 1.0 eV on average."}}, "run_times": {"this_property": ["Our DFT code, HSE06 single point with band energies (28 atoms, 18 k-points, bands at 9 k-points): 5.5 min on 16 vCPUs (AMD EPYC)."]}}